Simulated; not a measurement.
{"formula": "Ba2Mn2OSe2F2", "space_group": "I4/mmm", "property": "surface energy and band edges", "of": {"face": "(1 0 1)", "termination": "half a plane of MnO, with Ba at 0.71 Å beneath it as cut"}, "method": {"name": "r²SCAN on a slab, with HSE06 for the band edges that are marked so", "program": "dft", "known_error": "Magnets with a gap are untested, and on ten faces of other crystals ionisation energies were on average 0.8 eV too low in r²SCAN and 0.4 eV off in HSE06, and up to 1.7 and 1.1 too low."}, "notes": ["Those differ slightly, which adds to the error of any difference between the runs, and can by itself fail a check.", "The slab was started in the crystal's magnetic order, and no other was tried at the face.", "The band edges are the crystal's own, and leave out the face's states in the gap.", "The moments are sizes, for each element's outermost atoms, however deep those lie. Each is within a sphere whose radius is about 0.4 of its atom's shortest bond, so a change in that bond at the face changes the value by that alone.", "The cut leaves half of one plane on each side, and a face that ends in a whole plane can have very different values.", "The slab's atoms weren't shaken in DFT, so any distortion that orders the orbitals at the face may have been missed. In our tests with a U on six faces whose ions have a choice of orbitals, shaking lowered two surface energies, by 12 and 23%.", "The slab is bare and stoichiometric. A learned potential (PET-OMat) chose its cut and starting positions, from which r²SCAN relaxed it, with its middle held. A reconstruction may have been missed.", "The remaining notes are on the crystal's structure and ground state.", "r²SCAN can choose the wrong magnetic order, or give one to a crystal that really has none."], "caution": "The crystal's structure or ground state is in some doubt; see the notes after the results.", "values": {"surface_energy_J_per_m2": 0.7, "ionisation_energy_eV": 2.84, "electron_affinity_eV": 1.38, "ionisation_energy_hse06_eV": 3.5, "electron_affinity_hse06_eV": 0.86, "gap_at_face_eV": 1.05, "filled_surface_states_above_valence_top_eV": 0.12, "empty_surface_states_below_conduction_bottom_eV": 0.29, "tensile_surface_stress_averaged_over_directions_N_per_m": 0.6, "outer_atoms_move_out_from_slab_middle_A": {"Mn": -0.42, "O": -0.3}, "moment_within_spheres_of_topmost_atoms_μB": {"Mn": 3.97}, "their_moment_within_spheres_in_the_crystal_μB": {"Mn": 4.02}}, "structure": {"cell": {"a": 4.239, "c": 19.886}, "sites": [["Ba", "4e", 0, 0, 0.1715], ["Mn", "4c", 0, 0.5, 0], ["O", "2a", 0, 0, 0], ["Se", "4e", 0, 0, 0.4073], ["F", "4d", 0, 0.5, 0.25]], "relaxed_in": "r²SCAN", "starting_structure": "a calculated one from the Materials Project", "slab": {"atoms": 90, "thickness_A": 20.7, "surface_cell": {"a": 4.24, "b": 20.33, "gamma": 90.0}}}, "ground_state": {"method": "r²SCAN", "program": "dft", "energy_above_hull_meV_per_atom": 0, "magnetic_order": "antiferromagnetic"}, "notes_on_the_results": {"notes": ["The cut breaks 9.3 Ba–Se (3.38 Å), 4.6 Ba–F (2.63 Å), 4.6 Mn–Mn (3.00 Å), 4.6 Mn–Se (2.81 Å) and 2.3 Mn–O (2.12 Å) bonds per nm², besides 2.3 Ba–O (3.41 Å) contacts, for the two new faces together.", "Another cut of this face gives 0.7 J/m², as the mean of its two sides.", "Another cut of this face gives 0.66 J/m², as the mean of its two sides.", "The remaining notes are on the crystal's structure and ground state.", "Without a U, the gap in r²SCAN of a compound with moments on an open d shell can be several times too narrow."]}, "run_times": {"this_property": ["The learned potential PET-OMat, first guess at the structure, which DFT may not use (9 atoms): 13 s on 4 vCPUs (AMD EPYC).", "The learned potential PET-OMat, screening and relaxations of candidate slabs, 4 runs (at most 96 atoms): from 33 s (1 face) to 7.2 min (13 faces) on 16 vCPUs, summing to 10 min.", "r²SCAN single point, 25 runs (spin-polarised): from 9 s (18 atoms, 48 k-points) to 3.0 min (90 atoms, 6 k-points, cell with vacuum) on 16 vCPUs (AMD EPYC), summing to 27 min.", "r²SCAN single point, 5 runs (spin-polarised): from 21 s (9 atoms, 60 k-points) to 35 s (18 atoms, 30 k-points) on 4 vCPUs (AMD EPYC), summing to 2.4 min.", "r²SCAN relaxation in a fixed cell, 12 runs (spin-polarised, cell with vacuum): from 40 s (36 atoms, 9 k-points, 6 steps) to 3.5 min (90 atoms, 4 k-points, 6 steps) on 16 vCPUs (AMD EPYC), summing to 21 min.", "r²SCAN single point with band energies, 6 runs (spin-polarised, cell with vacuum): from 2.5 min (45 atoms, 10 k-points, bands at 24 k-points) to 16 min (90 atoms, 6 k-points, bands at 17 k-points) on 16 vCPUs, summing to 34 min.", "r²SCAN single point with band energies (9 atoms, 75 k-points, bands at 1 k-point, spin-polarised): 17 s on 4 vCPUs (AMD EPYC).", "HSE06 single point with band energies (9 atoms, 75 k-points, bands at 5 k-points, spin-polarised): 42 s on 16 vCPUs (AMD EPYC).", "HSE06 single point, 3 runs (9 k-points, spin-polarised, cell with vacuum): from 40 min (27 atoms) to 57 min (36 atoms) on 16 vCPUs (AMD EPYC), summing to 2.3 h.", "HSE06 single point, 3 runs (54 atoms, spin-polarised, cell with vacuum): from 40 min (3 k-points) to 1.7 h (4 k-points) on 32 vCPUs (AMD EPYC), summing to 3.1 h.", "r²SCAN single point, 2 runs (spin-polarised, cell with vacuum): 8.1 min (54 atoms, 16 k-points) and 10 min (36 atoms, 100 k-points) on 16 vCPUs (AMD EPYC).", "r²SCAN single point, 2 runs (54 atoms, 100 k-points, spin-polarised, cell with vacuum): 30 to 40 min each on 32 vCPUs (AMD EPYC).", "r²SCAN relaxation in a fixed cell, 3 runs (spin-polarised, cell with vacuum): from 7.7 min (36 atoms, 9 k-points, 5 steps) to 2.1 h (54 atoms, 49 k-points, 6 steps) on 16 vCPUs (AMD EPYC), summing to 2.5 h.", "r²SCAN single point with band energies (54 atoms, 100 k-points, bands at 38 k-points, spin-polarised, cell with vacuum): 42 min on 32 vCPUs (AMD EPYC).", "Together these used 266 vCPU-hours.", "These runs were for 7 cuts of its faces together."]}}